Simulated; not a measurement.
{"step": "CH3CH2CH2* → CH3CHCH2* + H*", "face": "γ-TiAl(110)", "about": "Part of a network of reactions for the thermal atomic layer deposition of TiAl on itself. The slab was cut from the crystal at rev-vdW-DF2's lattice (a = 2.808, c = 4.064 Å), and is 8.4 Å thick, with its lowest 57% of atoms held and Al outermost. Its indices are those of the usual four-atom cell, whose a is √2 times that one. In rev-vdW-DF2 it had the lowest surface energy, by only 1 to 3%, of 8 endings of 5 low-index faces that aren't polar, each in its smallest cell, at chemical potentials midway between those of the film's equilibria with its two neighbouring solids. In rev-vdW-DF2's tests of this slab with Cl, CO and an adatom, a finer k-mesh than the energies' moved an energy of adsorption by up to 0.02 eV (1.3%), a wider cell (where the site was the same) by 0.02 eV (1.4%), and more held layers by 0.09 eV (6.0%), where the percentages are of those energies' mean size. The film is taken to be this form of the crystal, though it may grow in another, or be amorphous. The clean slab has no moment in rev-vdW-DF2, but r²SCAN+rVV10 has a magnetic state that is 5 meV an atom lower, which isn't used.", "method": "Plane-wave PAW DFT in our DFT code. rev-vdW-DF2 made the structures and vibrations, from starts that learned potentials proposed, and r²SCAN+rVV10, optB88-vdW and RPBE are single points on those structures. optB88-vdW is close kin to rev-vdW-DF2, so their agreement shows little, and RPBE has no dispersion, so it binds large fragments too weakly. A star marks what is adsorbed. Each fragment is alone in its cell on a clean face, where a film that grows is crowded and rough. Energies are electronic, with no zero-point energy unless they say so. The slab is Al48Ti36, with its lowest 48 atoms held, in a cell of 1.37 nm² by 27.5 Å, with a dipole correction. Its k-mesh is 2×2 shifted for structures and 3×3 for energies, which are extrapolated from a Gaussian smearing of 0.2 eV. Each energy had a search for lower electronic states. rev-vdW-DF2's also tested for a magnet, and the other methods have spin only where it found one. Wavenumbers are with the slab held still, so by the reduced mass the stretch of a bond to one of its atoms is too low, by up to about half where that atom is much the lighter. Reactants and products are each at their lowest found, and apart, from runs that aren't among those timed here. Atoms count as bonded within 1.22 times the sum of their covalent radii plus 0.1 Å, and hollows of different stacking aren't told apart.", "search": "The learned potential PET-MAD began 18 scans and 40 guesses with the bonds half made, and refined the lowest, which it also tried at 24 other places. Another learned potential climbed from 32 copies of the lowest tops. DFT tried 3 of the lowest paths, and a lower one may exist. Moves between sites and conformers are taken to be faster than the step. One calculator jumped between all these structures, which is the likely cause of any warning on its trajectory's energy.", "known_errors": ["Against 15 barriers of small molecules on Ru, Rh, Ir and NiAl, derived from measurements (three are those of functionals that match molecular beams, one of them RPBE), the mean absolute error was 0.41 eV (46% of the mean size) in rev-vdW-DF2, 0.50 (55%) in r²SCAN+rVV10, 0.35 (39%) in optB88-vdW and 0.16 (18%) in RPBE. On average rev-vdW-DF2 put the 7 from the gas 0.56 eV (77%) too low, the 5 splittings on the surface 0.29 eV (31%) too low and the 3 recombinations 0.28 eV (22%) too high. In rev-vdW-DF2, 29 differences between them of over 0.2 eV (0.87 on average) were 58% off, and 86% had the right sign. So rev-vdW-DF2 missed our pass mark (0.2 eV and 25%, with differences under 50% off and 85% right in sign). RPBE met it. Trends between faces are barely tested. No measured case had a halogen, a precursor or a large ligand, or was on Mo or a silicide.", "A random 162 steps were searched again on PET-MAD alone, about three times as hard and from another seed. In rev-vdW-DF2 its top was over 0.1 eV lower (about 14% of a typical barrier) in 24, and that much higher in 11. Only 10 of the lower ones were converged saddles that lead to the products, and those were at most 0.5 eV lower.", "As a test of the program alone, VASP made r²SCAN+rVV10 single points on the same structures for 1099 steps of smaller fragments without spin. Its barriers differed from our DFT code's by a mean 0.004 eV (0.6% of their mean size), and by at most 0.03."], "outcome": "The top is a saddle that was converged on DFT's forces, with a negative curvature along its mode. DFT relaxations from its two sides gave the structures before and after it. Those could stop at 0.05 eV/Å, so either may be a shelf and no true minimum.", "top_above_the_reactants_eV": {"rev-vdW-DF2": 0.9, "r²SCAN+rVV10": 0.92, "optB88-vdW": 0.95, "RPBE": 1.21, "range": "0.31 eV, 31% of their mean size (0.05 eV without RPBE)"}, "reaction_energy_eV": {"rev-vdW-DF2": 0.02, "r²SCAN+rVV10": 0.0, "optB88-vdW": 0.05, "RPBE": 0.22, "range": "0.22 eV, of values near zero (0.05 eV without RPBE)", "signs": "too near zero to tell"}, "rates": {"about": "By transition-state theory, at kT/h over the highest in free energy of the top and the two sides, with no tunnelling, diffusion or count of equivalent paths. Where two fragments meet, a constant is per site, and is to be multiplied by both coverages. The adsorbate's atoms vibrate harmonically on a rigid slab, with imaginary modes and those under 50 cm⁻¹ raised to that, which understates the entropy of what is loosely bound.", "°C": [200, 300, 400], "forward": {"rev-vdW-DF2_zero_point_change_to_the_top_eV": -0.17, "rev-vdW-DF2_prefactor_over_the_top_at_300_°C_per_s": "1.6e+12", "log10_rate_constant_per_s": {"rev-vdW-DF2": [4.3, 5.8, 6.8], "r²SCAN+rVV10": [4.1, 5.6, 6.6], "optB88-vdW": [3.8, 5.3, 6.4], "RPBE": [1.0, 3.0, 4.5], "range": [3.3, 2.8, 2.3], "range_without_RPBE": [0.5, 0.5, 0.4]}}, "backward": {"rev-vdW-DF2_zero_point_change_to_the_top_eV": -0.04, "rev-vdW-DF2_prefactor_over_the_top_at_300_°C_per_s": "4.8e+11", "log10_rate_constant_per_s": {"rev-vdW-DF2": [2.8, 4.3, 5.4], "r²SCAN+rVV10": [2.3, 3.9, 5.1], "optB88-vdW": [2.6, 4.2, 5.3], "RPBE": [1.6, 3.3, 4.6], "range": [1.2, 1.0, 0.8], "range_without_RPBE": [0.5, 0.4, 0.3]}}}, "in_rev-vdW-DF2": {"apart": {"CH3CH2CH2*": "C to 1 Al", "CH3CHCH2*": "no bond to the slab", "H*": "H to 1 Al and 2 Ti"}, "along_the_path": {"before": {"eV_against_the_top_on_the_structures_mesh": -0.9, "parting_C4–H5_Å": 1.11, "bonded": "C to 1 Al"}, "top": {"eV_against_the_top_on_the_structures_mesh": 0.0, "parting_C4–H5_Å": 1.53, "bonded": "C to 1 Al (×2); H to 1 Al"}, "after": {"eV_against_the_top_on_the_structures_mesh": -0.94, "parting_C4–H5_Å": 2.94, "bonded": "C to 1 Al; H to 1 Al and 2 Ti"}}, "at_the_top": {"bonds_to_the_slab_Å": {"C1–Al(s)": [2.06], "C4–Al(s)": [2.46], "H5–Al(s)": [1.97]}, "own_bonds_Å": {"C1–C4": 1.45, "C4–C7": 1.5}, "bader_charge_e": -0.89, "bader_charges_e": {"C1": -0.52, "C4": -0.07, "C7": 0.03}, "work_function_eV": {"clean": 4.29, "with_it": 3.97}, "largest_move_of_a_slab_atom_Å": 0.54, "wavenumbers_cm-1": "1013i 55 87 105 180 219 300 381 454 654 733 840 898 920 992 1078 1134 1173 1193 1330 1350 1406 1418 1425 2909 2968 2992 3006 3008 3081", "structure_Å": "C1 0.00 0.00 2.40; H2 0.49 -0.93 2.71; H3 0.39 0.89 2.91; C4 -1.43 -0.04 2.19; H5 -1.73 0.14 0.70; H6 -1.89 -1.04 2.18; C7 -2.28 1.04 2.78; H8 -3.30 1.05 2.37; H9 -1.84 2.04 2.62; H10 -2.35 0.87 3.87; Al(s) 0.21 0.15 0.36"}}, "run_times": ["a search for a fragment's poses with the learned potential PET-MAD (94 atoms): 457 s on 16 vCPUs (AMD EPYC).", "a search for a step's saddles with the learned potential PET-MAD (94 atoms): 1,875 s on 16 vCPUs (Intel Xeon).", "rev-vdW-DF2 search for a saddle and its ends in our DFT code, with the learned potential PET-MAD choosing the steps (94 atoms): 1,190 s on 16 vCPUs (AMD EPYC).", "rev-vdW-DF2 relaxation of a slab in our DFT code (84 atoms): 24 s on 16 vCPUs (AMD EPYC).", "rev-vdW-DF2 single point on a slab in our DFT code, with a search for lower electronic states, 3 runs (84 to 94 atoms): 22 to 452 s each on 16 vCPUs (AMD EPYC, Intel Xeon).", "r²SCAN+rVV10 single point on a slab in our DFT code, with a search for lower electronic states, 2 runs (84 to 94 atoms): 122 to 163 s each on 16 vCPUs (AMD EPYC).", "optB88-vdW single point on a slab in our DFT code, with a search for lower electronic states, 2 runs (84 to 94 atoms): 37 to 105 s each on 16 vCPUs (AMD EPYC, Intel Xeon).", "RPBE single point on a slab in our DFT code, with a search for lower electronic states, 2 runs (84 to 94 atoms): 27 to 55 s each on 16 vCPUs (AMD EPYC).", "searches for saddles and their ends with a learned potential, and not DFT (94 atoms): 27 s on one shared H100.", "rev-vdW-DF2 force constants of an adsorbate by finite differences in our DFT code, 2 runs (94 atoms): 525 to 535 s each on 16 vCPUs (AMD EPYC)."]}